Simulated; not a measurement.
{"formula": "Y2CoCu", "space_group": "P2_1/m", "property": "orbital make-up of the electronic states", "method": {"name": "r²SCAN, with Löwdin's projections of the states", "program": "our DFT code", "known_error": "In our tests on 61 crystals, our DFT code and VASP agreed within 0.05 eV on a centre and 1 point on a share nine times in ten, but another choice of orbitals often changes a share by 10 to 60% of itself, and typically moves a centre by 0.1 eV, or by 0.3 for an early metal's d and 0.7 for a metal's p."}, "notes": ["Our DFT code projects the states on free atoms' orbitals, made orthogonal by Löwdin's method, and our own script averages over energy, so counts and shares are approximate.", "A shell's centre is the mean energy of the middle 80% of its filled states, over all its element's atoms, and its marks are the means around their 10% and 90% points. Its count includes its share of the bonds, so a formally empty shell has one too.", "Energies are from the Fermi level, and states are counted down to −12 eV, or −17 for Y 4d. A shell may have gaps between its marks, so its centre is a mean and needn't be a level. Weight in a distant band can pull a mark far out, and the centre too.", "Densities of states are of both spins, and are converged to about 5%, except beside narrow peaks and in dips. Those at the Fermi level are averaged over about 0.1 eV, so beside a steep edge they take in its tail.", "The rest of the states lies in shells that aren't named, such as most elements' outer s, or in no orbital, as between the atoms. Most metals' empty p shells aren't projected on, so their neighbours' counts and shares take in part of that weight.", "The d shell of Y is wide enough to take in part of the neighbours' states, so its weight in the filled states and at the Fermi level can be too high.", "The remaining notes are on the crystal's structure and ground state.", "r²SCAN puts the magnetic metals Cr, Fe and Co too low in energy beside many of their compounds, so one that has been made can seem unstable, most of all where that element is among its competing phases.", "r²SCAN can give a metal moments that are too large, or that the real one lacks, and can choose the wrong order."], "caution": "The crystal's structure or ground state is in some doubt; see the notes after the results.", "values": {"filled_shells": {"Y 4d": {"electrons_per_atom": 2.1, "centre_eV": -1.81, "lower_mark_eV": -3.9, "upper_mark_eV": -0.3}, "Co 3d": {"electrons_per_atom": 7.9, "centre_eV": -1.89, "lower_mark_eV": -3.3, "upper_mark_eV": -0.8}, "Cu 3d": {"electrons_per_atom": 9.7, "centre_eV": -3.46, "lower_mark_eV": -3.8, "upper_mark_eV": -2.5}}, "states_at_the_fermi_level_per_eV_per_atom": 0.71, "mean_states_per_eV_per_atom_in_ranges_from_the_fermi_level": {"−1.5 to 0 eV": 1.05, "−0.3 to 0 eV": 0.74, "0 to 0.3 eV": 0.72, "0 to 1.5 eV": 1.09}, "shares_at_the_fermi_level_percent": {"Y 4d": 52, "Co 3d": 22, "Cu 3d": 3, "the rest": 23}, "states_at_the_fermi_level_per_eV_per_atom_of_its_element": {"Y 4d": 0.75, "Co 3d": 0.63, "Cu 3d": 0.077}}, "structure": {"cell": {"a": 5.779, "b": 3.957, "c": 7.934, "beta": 110.8}, "sites": [["Y", "2e", 0.2149, 0.25, 0.4353], ["Y", "2e", 0.2199, 0.25, 0.9239], ["Co", "2e", 0.6269, 0.25, 0.2808], ["Cu", "2e", 0.6387, 0.25, 0.7844]], "relaxed_in": "r²SCAN", "starting_structure": "a calculated one from the Alexandria database"}, "ground_state": {"method": "r²SCAN", "program": "our DFT code", "energy_above_hull_meV_per_atom": 65, "magnetic_order": "antiferromagnetic"}, "notes_on_the_results": {"notes": ["Within 1.5 eV of the Fermi level the density of states, per eV and atom and averaged over about 0.1 eV, is highest (1.87) at −1.10 eV. It stays above half of that from −1.63 to −0.83 eV, which reaches beyond those 1.5 eV. Within 1.5 eV of the Fermi level it is lowest (0.50) at −0.35 eV.", "The remaining notes are on the crystal's structure and ground state.", "Another structure of this formula, one built by analogy in space group Fm-3m, lies 11 meV per atom below the crystal."]}, "run_times": {"this_property": ["Our DFT code, r²SCAN single point with density of states (8 atoms, 315 k-points, 1,836-point k-mesh for the density of states, spin-polarised): 3.2 min on 16 vCPUs (AMD EPYC)."]}}